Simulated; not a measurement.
{"formula": "CaAu2GaAl", "space_group": "P4/nmm", "property": "Mössbauer parameters", "of": {"nucleus": "197Au"}, "method": {"name": "r²SCAN", "program": "dft", "known_error": "Those of linear gold(I) were 11 to 38% too small, and those of square-planar gold(III) up to 1.9 mm/s off, most of all where the measured one is near zero."}, "notes": ["Spin–orbit coupling is left out, which can move the gradients at and beside Au. In our tests it moved some heavy elements' by next to nothing, and Bi's in Bi₂Se₃ by over half.", "The line was fitted to shifts from −1.47 to +2.45 mm/s, so one outside that range may be further off."], "caution": "Some of these results are doubtful; see the notes after them.", "structure": {"origin_choice": 2, "cell": {"a": 4.385, "c": 10.511}, "sites": [["Ca", "2c", 0.25, 0.25, 0.2539], ["Au", "2a", 0.75, 0.25, 0], ["Au", "2c", 0.25, 0.25, 0.6373], ["Ga", "2b", 0.75, 0.25, 0.5], ["Al", "2c", 0.25, 0.25, 0.8736]], "relaxed_in": "r²SCAN", "starting_structure": "a calculated one from the Open Quantum Materials Database"}, "values": {"sites": {"Au1": {"isomer_shift_mm_per_s": null, "quadrupole_splitting_mm_per_s": 0.28, "Vzz_1e21_V_per_m2": 2.67, "asymmetry": 0, "Vzz_axis": "along c"}, "Au2": {"isomer_shift_mm_per_s": null, "quadrupole_splitting_mm_per_s": -0.18, "Vzz_1e21_V_per_m2": -1.74, "asymmetry": 0, "Vzz_axis": "along c (towards a neighbouring Al)"}}}, "ground_state": {"method": "r²SCAN", "program": "dft", "energy_above_hull_meV_per_atom": 14, "magnetic_order": "none"}, "notes_on_the_results": {"notes": ["The parameters are for atoms at rest. Velocities are for the γ ray of 77.3 keV. The splitting has the sign of eQVzz, for the ground level's tabulated quadrupole moment Q of +547 mb (Stone, IAEA, INDC(NDS)-0833, 2021). A site's number counts its element's sites in the structure's order.", "At Au1 the isomer shift comes out as +4.50 mm/s.", "At Au1, a coarser mesh of k-points changes the quadrupole splitting by 0.07 mm/s.", "At Au2 the isomer shift comes out as +5.22 mm/s.", "At Au2, a coarser mesh of k-points changes the quadrupole splitting by 0.04 mm/s.", "By Löwdin's projections in the DFT code, Au1's d orbitals hold 9.61 electrons, and dxy + dx²−y² − (dxz + dyz)/2 − dz² is 0.00, with z along the axis of Vzz; Au2's d orbitals hold 9.56 electrons, and dxy + dx²−y² − (dxz + dyz)/2 − dz² is 0.00, with z along the axis of Vzz. These counts move charge from anions to cations, so they compare only between sites with like neighbours, and to about 0.03 electron. A positive imbalance makes Vzz more positive, but uneven p orbitals, which aren't counted, often outweigh it.", "The isomer shift is against a source in Pt, from the density at the nucleus by a straight line that is fitted to the measured shifts of 12 sites. It misses those by nearly a fifth of their range, so the shift isn't given as a value.", "The remaining notes are on the crystal's structure and ground state.", "Another structure of this formula, one from OQMD in space group P4/nmm too but with its atoms arranged differently, lies 13 meV per atom below the crystal."]}, "run_times": {"this_property": ["r²SCAN single point with electric field gradients (10 atoms, 1,960 k-points): 2.3 min on 4 vCPUs (Intel Xeon).", "r²SCAN single point with electric field gradients on a coarser k-mesh as a check (10 atoms, 968 k-points): 52 s on 4 vCPUs (Intel Xeon).", "r²SCAN single point (10 atoms, 432 k-points): 24 s on 4 vCPUs (AMD EPYC).", "Together these used 14 vCPU-minutes."]}}